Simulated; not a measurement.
{"material": "amorphous SiO₂/largely crystalline HfO₂ with an oxide layer of 75% Y and 25% Gd", "family": "dipole layers between amorphous silica and largely crystalline hafnia", "design": {"dopant": "Y", "codopant": "Gd", "share": 25}, "added_cations_1e14_per_cm2": {"Gd": 1.81, "Y": 5.44}, "method": "Learned potentials made this structure. NEP89 quenched the two films, and PET-MAD relaxed them, and then, with every mass set to 25 u, melted the middle of the stack at 5000 K, held it at 3200 K for 4.5 ps, cooled it to 1400 K in 9 ps and then to 100 K, and relaxed it. r²SCAN in VASP at 420 eV (PAW, Γ point, dipole correction) then relaxed it for up to 12 steps, towards 0.12 eV/Å. Atoms tagged 0 stayed where the potentials put them, and those tagged 2 moved as one body. A threshold shift is the vacuum step of a blank, which is the same stack with a layer of HfO₂, less this stack's. The learned potential is poor for open 4f shells, so it melted Y in place of Gd, and only the DFT relaxation tells the two apart. There Gd is trivalent, with its 4f electrons held in the core, so their levels are left out of the gap. Our DFT code has no PAW file of Eu, Gd or Yb with 4f in the core, so VASP calculated these cells. The undoped ones are our DFT code's.", "check_against_measurements": "This method missed its check: for six elements, differences between mean shifts were 0.32 V off, where 0.25 was allowed and predicting no change gives 0.44. That supports a large change's direction, and not its size. The other quantities are unchecked. Measured with Gd alone, in other stacks: about −0.35 V from a cap of unknown dose, though +0.11 V without the gate's silicon overlayer (Caraveo-Frescas et al., Applied Physics Letters, 2012). Measured with Y alone, in other stacks: −0.14 V for 0.1 nm of its oxide, and −0.22 V for 0.7 nm (Zheng et al., IEEE Transactions on Electron Devices, 2022).", "limits": "There is no silicon channel, gate metal or fixed charge, and the layer was put at the interface by hand. The potentials have no explicit long-range electrostatics. PET-MAD's energies favour large dipoles more than r²SCAN's do, so it probably exaggerates differences between layers. The slab's free faces can set its gap. The melt's height is fixed by an assumed volume for each oxide, which the added thickness mostly repeats.", "note": "This is one small glass. Its step scatters from glass to glass by 0.6 to 1.2 V, depending on the layer, so only the mean of many is a prediction. A state's shares are of its weight inside VASP's PAW spheres, and another division would give other shares.", "zero_of_the_shifts": "The blank only adds HfO₂ to HfO₂, which should shift nothing, yet its vacuum step lies 0.26 ± 0.05 V from that of the stack with no layer, for an unknown cause. So the zero of these shifts is unsure by about that much, and those from the blank were mostly more negative than the measured ones.", "threshold_shift_of_all_cells_V": {"mean": -0.417, "standard_error": 0.066, "cells": 128, "mean_from_the_stack_with_no_layer": -0.152}, "r2SCAN": {"vacuum_step_hafnia_less_silica_eV": -0.867, "slab_gap_eV": 4.277, "highest_filled_state_shares": {"O": 0.9, "Si": 0.0, "Hf": 0.04, "Y": 0.05, "Gd": 0.0}, "lowest_empty_state_shares": {"O": 0.29, "Si": 0.06, "Hf": 0.39, "Y": 0.18, "Gd": 0.07}, "threshold_shift_V": -0.131, "largest_force_left_eV_per_angstrom": 0.213, "dopants": {"Gd": {"effective_coordination_number": 5.02, "oxygen_bond_angstrom": 2.283, "share_of_its_oxygens_on_Si": 0.55, "share_of_its_oxygens_on_Hf": 0.55}, "Y": {"effective_coordination_number": 4.64, "oxygen_bond_angstrom": 2.236, "share_of_its_oxygens_on_Si": 0.33, "share_of_its_oxygens_on_Hf": 0.62}}, "Si_O_Si_bridges": 42, "oxygens_on_one_Si": 12, "O_O_bonds": 0}, "structure_from_the_learned_potentials": {"cell_angstrom": [10.5, 10.5, 30.0], "elements": "O O Si Si Si Si O Si O O O Si O O O O O O O O Si Si Si Si O O O O O O O Si O O O O O O Si O Si O O O Si Si Si Si O O Si Si Si O O O Si O O O O O O Si Si Si O O O O O O Hf O O O Hf O Hf O O Hf Hf O Hf O O O O Hf O Hf Hf O O O O O O O O O O O O O O O O Hf O O Hf Hf O Hf O O O O Hf Hf Hf O Hf Hf Hf Hf O O O O O O Hf O O O O Hf Hf O O Hf O O Y O O Y O O Gd Gd Y Y Y Y O O O O O O", "tags": "01000011111001110101001001000010001001101101101111101111101100010011000011211122222122212221112211222121211111121222211212121221121122211211212111111111111111111111", "positions_angstrom": [[1.488, 1.186, 7.243], [3.449, 1.213, 10.464], [5.208, 3.607, 6.587], [2.001, 6.512, 8.808], [0.108, 1.765, 7.937], [2.524, 10.424, 7.017], [8.962, 2.321, 11.054], [7.128, 10.423, 12.678], [2.658, 5.672, 12.17], [3.138, 9.982, 12.4], [8.215, 1.187, 15.666], [10.142, 4.735, 8.237], [2.964, 9.984, 8.536], [9.746, 10.207, 10.51], [4.754, 9.477, 10.381], [8.015, 9.646, 13.741], [0.076, 7.246, 5.443], [0.056, 6.178, 11.602], [6.92, 10.474, 6.455], [5.612, 9.793, 12.916], [5.449, 0.636, 6.789], [6.545, 5.991, 6.728], [4.259, 5.865, 11.903], [3.738, 6.014, 6.452], [5.057, 3.62, 8.203], [6.707, 3.662, 10.071], [7.717, 6.801, 5.973], [5.443, 2.107, 6.11], [2.614, 6.814, 5.619], [1.752, 9.341, 6.085], [2.098, 7.214, 10.249], [5.653, 4.68, 9.266], [9.348, 0.839, 7.428], [1.266, 7.563, 7.812], [8.59, 7.729, 10.714], [9.539, 5.99, 7.417], [3.376, 6.123, 8.037], [4.515, 7.511, 12.096], [8.247, 3.743, 10.562], [9.103, 8.836, 6.558], [4.487, 9.114, 11.926], [0.424, 1.802, 9.491], [10.342, 3.314, 7.457], [7.119, 1.486, 13.185], [8.075, 2.25, 14.426], [9.23, 7.217, 6.372], [2.623, 0.998, 11.88], [8.966, 6.444, 11.728], [4.699, 5.37, 10.39], [9.109, 4.364, 9.376], [10.199, 1.244, 10.802], [4.172, 0.146, 9.414], [1.548, 6.837, 11.769], [8.229, 4.978, 11.615], [8.423, 6.765, 13.206], [0.776, 7.691, 15.262], [3.642, 4.616, 16.442], [7.96, 9.428, 8.652], [0.96, 1.117, 11.851], [7.351, 10.111, 11.121], [6.523, 4.466, 6.161], [3.907, 4.44, 6.024], [3.986, 0.092, 6.27], [8.421, 9.291, 10.214], [1.427, 7.761, 6.195], [8.323, 10.082, 7.226], [9.535, 2.706, 13.925], [5.121, 5.052, 12.99], [5.176, 6.732, 6.262], [1.083, 5.178, 8.848], [6.45, 5.825, 8.379], [5.37, 0.556, 8.409], [5.876, 9.478, 19.224], [7.026, 3.49, 14.733], [7.494, 4.292, 22.734], [2.26, 8.18, 20.581], [7.992, 7.61, 17.422], [5.784, 5.552, 20.855], [7.495, 8.073, 24.113], [0.5, 6.826, 22.532], [3.995, 4.298, 22.744], [5.746, 5.409, 23.018], [3.993, 8.076, 24.119], [0.723, 5.58, 18.662], [5.745, 0.164, 23.026], [0.495, 4.297, 22.744], [9.245, 1.527, 24.506], [2.211, 0.532, 20.792], [2.244, 1.532, 24.513], [3.995, 2.828, 24.137], [5.745, 1.529, 24.504], [0.726, 6.688, 20.35], [7.401, 6.813, 20.44], [6.014, 8.582, 17.347], [2.245, 9.224, 24.55], [2.245, 3.976, 24.557], [7.781, 8.447, 19.296], [1.483, 8.037, 12.796], [9.241, 3.972, 24.555], [0.498, 9.551, 22.734], [3.987, 1.579, 22.55], [5.742, 8.097, 20.725], [2.243, 6.782, 24.497], [7.041, 0.542, 18.722], [7.493, 1.574, 22.548], [9.285, 6.011, 20.826], [9.074, 9.219, 16.659], [5.683, 0.319, 20.921], [10.446, 2.622, 16.67], [4.2, 7.439, 17.026], [9.494, 6.367, 16.764], [3.983, 6.827, 22.533], [0.896, 6.993, 17.156], [0.497, 8.074, 24.118], [5.747, 9.22, 24.545], [2.245, 0.17, 23.031], [7.495, 9.547, 22.727], [4.312, 8.386, 15.205], [0.527, 8.118, 18.823], [3.993, 9.551, 22.734], [9.956, 0.612, 16.715], [0.495, 2.827, 24.138], [2.224, 9.461, 19.005], [9.246, 6.777, 24.486], [0.357, 1.342, 20.331], [9.245, 5.408, 23.018], [2.244, 5.414, 23.022], [4.024, 6.942, 20.412], [5.504, 2.8, 20.24], [5.748, 3.974, 24.556], [7.303, 7.425, 15.503], [4.037, 8.433, 18.903], [5.743, 6.78, 24.484], [0.497, 1.579, 22.551], [7.495, 2.825, 24.134], [2.364, 5.639, 20.913], [9.091, 0.641, 20.852], [9.244, 9.217, 24.543], [0.177, 3.095, 19.761], [7.367, 1.709, 20.226], [9.246, 0.164, 23.027], [4.481, 6.105, 18.639], [7.493, 6.821, 22.53], [4.11, 1.455, 20.413], [2.4, 8.588, 17.082], [3.018, 3.699, 15.231], [5.81, 4.377, 18.767], [5.0, 5.528, 16.0], [7.465, 5.94, 18.552], [6.115, 9.737, 15.389], [7.864, 3.222, 19.081], [3.973, 0.333, 18.842], [2.277, 9.064, 14.637], [6.678, 5.649, 14.387], [9.293, 8.12, 14.636], [9.656, 4.145, 18.193], [1.056, 2.525, 14.684], [4.775, 2.655, 14.213], [0.812, 0.365, 15.276], [2.632, 5.927, 16.683], [2.958, 2.026, 13.06], [4.899, 0.907, 15.236], [0.61, 0.366, 18.514], [4.109, 3.632, 17.612]]}, "structure_after_r2SCAN": {"cell_angstrom": [10.5, 10.5, 30.0], "elements": "O O Si Si Si Si O Si O O O Si O O O O O O O O Si Si Si Si O O O O O O O Si O O O O O O Si O Si O O O Si Si Si Si O O Si Si Si O O O Si O O O O O O Si Si Si O O O O O O Hf O O O Hf O Hf O O Hf Hf O Hf O O O O Hf O Hf Hf O O O O O O O O O O O O O O O O Hf O O Hf Hf O Hf O O O O Hf Hf Hf O Hf Hf Hf Hf O O O O O O Hf O O O O Hf Hf O O Hf O O Y O O Y O O Gd Gd Y Y Y Y O O O O O O", "tags": "01000011111001110101001001000010001001101101101111101111101100010011000011211122222122212221112211222121211111121222211212121221121122211211212111111111111111111111", "positions_angstrom": [[1.488, 1.186, 7.243], [3.451, 1.226, 10.45], [5.208, 3.607, 6.587], [2.001, 6.512, 8.808], [0.108, 1.765, 7.937], [2.524, 10.424, 7.017], [8.961, 2.343, 11.07], [7.127, 10.462, 12.666], [2.643, 5.684, 12.146], [3.163, 10.014, 12.395], [8.161, 1.2, 15.677], [10.142, 4.735, 8.237], [2.964, 9.984, 8.536], [9.732, 10.226, 10.535], [4.759, 9.486, 10.386], [8.083, 9.712, 13.685], [0.076, 7.246, 5.443], [0.05, 6.239, 11.606], [6.92, 10.474, 6.455], [5.646, 9.755, 12.917], [5.449, 0.636, 6.789], [6.545, 5.991, 6.728], [4.246, 5.866, 11.893], [3.738, 6.014, 6.452], [5.057, 3.62, 8.203], [6.709, 3.682, 10.085], [7.717, 6.801, 5.973], [5.443, 2.107, 6.11], [2.614, 6.814, 5.619], [1.752, 9.341, 6.085], [2.095, 7.228, 10.239], [5.653, 4.68, 9.266], [9.348, 0.839, 7.428], [1.266, 7.563, 7.812], [8.56, 7.77, 10.723], [9.539, 5.99, 7.417], [3.376, 6.123, 8.037], [4.522, 7.509, 12.082], [8.252, 3.766, 10.576], [9.103, 8.836, 6.558], [4.494, 9.117, 11.93], [0.4, 1.803, 9.491], [10.342, 3.314, 7.457], [7.063, 1.513, 13.216], [8.025, 2.276, 14.449], [9.23, 7.217, 6.372], [2.637, 1.029, 11.876], [8.958, 6.492, 11.736], [4.692, 5.371, 10.382], [9.111, 4.369, 9.378], [10.196, 1.26, 10.819], [4.172, 0.146, 9.414], [1.552, 6.872, 11.768], [8.243, 5.019, 11.61], [8.42, 6.817, 13.214], [0.77, 7.766, 15.267], [3.603, 4.696, 16.417], [7.96, 9.428, 8.652], [0.977, 1.13, 11.84], [7.328, 10.188, 11.096], [6.523, 4.466, 6.161], [3.907, 4.44, 6.024], [3.986, 0.092, 6.27], [8.398, 9.328, 10.221], [1.427, 7.761, 6.195], [8.323, 10.082, 7.226], [9.48, 2.742, 13.934], [5.092, 5.046, 12.986], [5.176, 6.732, 6.262], [1.083, 5.178, 8.848], [6.45, 5.825, 8.379], [5.37, 0.556, 8.409], [5.839, 9.526, 19.231], [6.977, 3.51, 14.788], [7.449, 4.356, 22.704], [2.229, 8.223, 20.569], [7.963, 7.684, 17.422], [5.749, 5.604, 20.838], [7.449, 8.137, 24.083], [0.454, 6.89, 22.502], [3.949, 4.362, 22.714], [5.7, 5.472, 22.987], [3.947, 8.14, 24.089], [0.702, 5.644, 18.645], [5.699, 0.228, 22.996], [0.449, 4.361, 22.713], [9.199, 1.591, 24.476], [2.172, 0.566, 20.777], [2.198, 1.596, 24.483], [3.949, 2.892, 24.107], [5.699, 1.593, 24.474], [0.691, 6.738, 20.335], [7.356, 6.857, 20.423], [5.983, 8.638, 17.354], [2.199, 9.288, 24.52], [2.199, 4.04, 24.526], [7.742, 8.489, 19.298], [1.531, 8.07, 12.797], [9.195, 4.036, 24.525], [0.452, 9.615, 22.704], [3.941, 1.642, 22.52], [5.702, 8.139, 20.713], [2.198, 6.845, 24.467], [7.015, 0.581, 18.725], [7.448, 1.638, 22.518], [9.245, 6.053, 20.798], [9.059, 9.279, 16.681], [5.637, 0.373, 20.904], [10.366, 2.68, 16.678], [4.17, 7.505, 17.043], [9.469, 6.456, 16.757], [3.937, 6.891, 22.503], [0.872, 7.063, 17.155], [0.451, 8.138, 24.088], [5.701, 9.284, 24.515], [2.199, 0.234, 23.001], [7.449, 9.611, 22.697], [4.3, 8.415, 15.225], [0.49, 8.168, 18.824], [3.947, 9.615, 22.704], [9.913, 0.671, 16.745], [0.449, 2.891, 24.108], [2.192, 9.512, 19.014], [9.2, 6.841, 24.455], [0.323, 1.386, 20.326], [9.199, 5.472, 22.987], [2.199, 5.478, 22.992], [3.985, 6.993, 20.396], [5.462, 2.831, 20.191], [5.702, 4.038, 24.526], [7.282, 7.522, 15.502], [4.004, 8.49, 18.911], [5.697, 6.844, 24.454], [0.451, 1.643, 22.521], [7.449, 2.889, 24.104], [2.322, 5.693, 20.893], [9.05, 0.711, 20.831], [9.198, 9.281, 24.513], [0.138, 3.119, 19.72], [7.317, 1.756, 20.219], [9.2, 0.228, 22.996], [4.458, 6.162, 18.628], [7.447, 6.884, 22.5], [4.064, 1.508, 20.401], [2.378, 8.641, 17.1], [2.951, 3.777, 15.22], [5.783, 4.424, 18.746], [4.967, 5.599, 15.977], [7.436, 5.997, 18.528], [6.1, 9.781, 15.389], [7.829, 3.263, 19.08], [3.928, 0.377, 18.843], [2.28, 9.174, 14.662], [6.668, 5.691, 14.373], [9.282, 8.181, 14.653], [9.599, 4.23, 18.209], [0.99, 2.594, 14.73], [4.733, 2.699, 14.27], [0.76, 0.443, 15.315], [2.608, 6.003, 16.679], [2.974, 2.062, 13.05], [4.821, 0.901, 15.217], [0.572, 0.406, 18.513], [4.095, 3.691, 17.563]]}, "run_times": ["melt and quench of 2 cells with the learned potential PET-MAD, 64 runs (164 atoms): 2,762 to 4,802 s each on 4 vCPUs (AMD EPYC, Intel Xeon).", "r²SCAN relaxation in VASP, 128 runs (164 atoms): 996 to 7,577 s each on 16 vCPUs (AMD EPYC, Intel Xeon).", "HSE06 single point in VASP, 4 runs (164 atoms): 1,537 to 2,194 s each on 16 vCPUs (AMD EPYC, Intel Xeon)."]}